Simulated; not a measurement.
{"formula": "Ag4Au5In", "space_group": "P4/mmm", "property": "band gap", "method": {"name": "HSE06, without phonons or spin–orbit coupling", "program": "dft", "known_error": "In our tests HSE06 closed several narrow gaps, of up to 0.3 eV, and an optical one of 0.75 eV. A zero can also be false where the real crystal has a lower symmetry."}, "values": {"band_gap_eV": 0.0, "band_gap_with_spin_orbit_eV": null}, "structure": {"cell": {"a": 3.532, "c": 14.484}, "sites": [["Ag", "2g", 0, 0, 0.0984], ["Ag", "2g", 0, 0, 0.2955], ["Au", "1c", 0.5, 0.5, 0], ["Au", "2h", 0.5, 0.5, 0.1966], ["Au", "2h", 0.5, 0.5, 0.396], ["In", "1b", 0, 0, 0.5]], "relaxed_in": "r²SCAN", "starting_structure": "a calculated one from the Alexandria database"}, "ground_state": {"method": "r²SCAN", "program": "dft", "energy_above_hull_meV_per_atom": 46, "band_gap_eV": 0.0, "band_gap_with_spin_orbit_eV": 0.0, "magnetic_order": "none"}, "notes_on_the_results": {"notes": ["HSE06 with spin–orbit coupling wasn't run, since so plain a metal would have no gap with it either."]}, "run_times": {"this_property": ["HSE06 single point with band energies (10 atoms, 98 k-points, bands at 6 k-points): 21 s on 16 vCPUs (AMD EPYC)."]}}